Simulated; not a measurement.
{"formula": "La3Ag2In4", "space_group": "C2/m", "property": "magnetic moments under pressure", "method": {"name": "r²SCAN, from cells of slightly less and more volume with the shape and atoms relaxed, at 0 K", "program": "dft", "known_error": "In our tests of r²SCAN on three strongly magnetic metals, the net moment's fall with pressure was within 12% of the measured one in two of them, but three times too small in YFe₂, and in 29 crystals whose d ln m/d ln V was 1 or more, another meta-GGA found no magnetic order in half, and typically differed by a factor of two in the rest."}, "caution": "The crystal's structure or ground state is in some doubt; see the notes after the results.", "structure": {"cell": {"a": 11.604, "b": 4.928, "c": 9.397, "beta": 114.39}, "sites": [["La", "2a", 0, 0, 0], ["La", "4i", 0.3257, 0, 0.3481], ["Ag", "4i", 0.4002, 0, 0.7304], ["In", "4i", 0.0298, 0, 0.3626], ["In", "4i", 0.2585, 0, 0.917]], "relaxed_in": "r²SCAN", "starting_structure": "a calculated one from the Alexandria database"}, "values": {"log_moment_slope_with_log_volume": -0.02, "hydrostatic_bulk_modulus_GPa": 57.0}, "ground_state": {"method": "r²SCAN", "program": "dft", "energy_above_hull_meV_per_atom": 6, "magnetic_order": "ferromagnetic"}, "notes_on_the_results": {"notes": ["With 2% less and more volume (steps of 0.02 in ln V), and the shape and atoms relaxed, in the same magnetic order, the pressure changes by +1.19 and −1.09 GPa, which is a bulk modulus of 57.0 GPa. Each 1% of volume changes a by 0.37%, b by 0.21% and c by 0.29%, and the angles too.", "The integral of the spin density's size, which is 0.10 μB per atom, changes by −0.24% when squeezed and by −0.32% when stretched, so d ln m/d ln V is −0.02. The net moment changes by +0.001 and −0.005 μB per formula unit.", "The remaining notes are on the crystal's structure and ground state.", "DFT often gives a metal weak moments that the real one lacks, so this one's may not be real."]}, "run_times": {"this_property": ["r²SCAN relaxation in a fixed cell, 7 runs (9 atoms, 400 k-points, spin-polarised): from 50 s to 3.2 min (both of those: 4 steps) on 16 vCPUs, summing to 14 min."]}}